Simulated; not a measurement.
{"formula": "K4Ho3BiTe8", "space_group": "R-3m", "property": "vacancy", "of": {"defect": "Te vacancy", "site": ["Te", "18h", 0.164, 0.836, 0.0962], "charge": 0}, "method": {"name": "r²SCAN+rVV10 supercell, relaxed in a fixed cell", "program": "our DFT code", "known_error": "In 25 pure metals the vacancy's energy was 0.3 eV from the measured one on average and up to 1.1 eV off, and five vacancies other than O's in compounds with a gap were 0.2 to 1.1 eV too low; no alloy or metallic compound was checked, and of magnetic compounds only two oxides, whose O vacancies were 0.3 and 0.9 eV too high."}, "notes": ["It is in a supercell of 64 atoms that repeats every 13.1 Å.", "The 4f electrons of Ho are held in the core, so a vacancy's electrons or holes can't change their number here. If they do in the real crystal, the vacancy takes less energy.", "In the compound the chemical potential of Te is at most its element's, and wherever it is lower, the vacancy costs less by as much.", "Only the neutral defect was calculated, though in a crystal with a gap a charged one may cost less.", "An element's sites are numbered in the order in which the structure lists them.", "The values leave out spin–orbit coupling.", "The remaining notes are on the crystal's structure and ground state.", "Ho is calculated as trivalent, with its 4f electrons held in the core, so their moment and levels are left out. Its PAW file is pslibrary's, regenerated with an added f projector that was set by agreement with VASP.", "Without spin–orbit coupling, the gap in r²SCAN+rVV10 of a compound of Pb, Bi or Po can be far wider than the real one, as it is in PbTe and Bi₂Te₃.", "With spin–orbit coupling a gap in r²SCAN+rVV10 is usually too narrow, so it needn't be nearer the real one than the gap without.", "The ground state's values with spin–orbit coupling are our DFT code's without it, plus the changes that VASP finds in r²SCAN, since our DFT code can't add it with our PAW files that hold 4f electrons in the core."], "caution": "The crystal's structure or ground state is in some doubt; see the notes after the results.", "structure": {"cell": {"a": 8.937, "c": 24.293}, "sites": [["K", "3a", 0, 0, 0], ["K", "9e", 0.5, 0, 0], ["Ho", "9d", 0.5, 0, 0.5], ["Bi", "3b", 0, 0, 0.5], ["Te", "6c", 0, 0, 0.2366], ["Te", "18h", 0.164, 0.836, 0.0962]], "relaxed_in": "r²SCAN+rVV10", "starting_structure": "a calculated one from the Alexandria database"}, "values": {"formation_energy_with_its_atom_put_in_its_element_eV": 3.05, "the_same_with_no_atom_moved_eV": 3.81, "element_as": "trigonal Te (space group P3_121)", "change_of_net_moment_without_4f_moments_muB": 0.0}, "ground_state": {"method": "r²SCAN+rVV10", "program": "our DFT code", "energy_above_hull_meV_per_atom": 3, "magnetic_order_without_4f_moments": "none"}, "notes_on_the_results": {"notes": ["Of the sites that DFT relaxed, the cheapest is Te2.", "Relaxing moves the nearest atoms: 2 Ho by 0.18 Å outwards; 1 Bi by 0.67 Å inwards; 3 K by 0.05 Å inwards on average.", "The crystal's gap in r²SCAN+rVV10 is 1.97 eV, and the vacancy leaves 2.0 electrons in it, about 0.6 eV above the valence band.", "A learned potential (PET-OMat) gave DFT its first guesses, and found no other low minimum by pushing the atoms around this vacancy. From the undistorted crystal, DFT reached the same energy. Also relaxed: Te1, 1.55 eV higher (its largest move is K's 0.07 Å and its highest filled level lies about 1.6 eV above the valence band).", "The remaining notes are on the crystal's structure and ground state.", "The ground state's band edges weren't searched for again with spin–orbit coupling, so its gap with that may be too wide."]}, "run_times": {"this_property": ["The learned potential PET-OMat, relaxations of a supercell with a vacancy (63 atoms, 2 defect positions): 44 s on 16 vCPUs (AMD EPYC).", "Our DFT code, r²SCAN+rVV10 relaxation in a fixed cell, 4 runs (4 k-points): from 27 s (63 atoms, 6 steps) to 38 s (63 atoms, 7 steps) on 16 vCPUs (AMD EPYC), summing to 2.1 min.", "Our DFT code, r²SCAN+rVV10 single point, 9 runs (63 atoms): from 16 s (4 k-points) to 43 s (4 k-points, spin-polarised) on 16 vCPUs (AMD EPYC), summing to 4.3 min.", "Our DFT code, r²SCAN+rVV10 single point, 2 runs (16 atoms): 21 s (16 k-points) and 29 s (32 k-points) on 4 vCPUs (Intel Xeon).", "Together these used 2.0 vCPU-hours.", "Its runs, timed or not, include those on the perfect crystal, but not any shared ones behind its element's energy."]}}